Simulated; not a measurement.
{"formula": "ScPd5Se", "space_group": "P4/mmm", "property": "plasma frequency and Fermi velocity", "method": {"name": "r²SCAN", "program": "The DFT code and BoltzTraP2 26.3.1", "known_error": "In our tests on 28 metals, its plasma frequencies missed the measured ones by 13% in the median and were mostly too high, most of all in the magnets Fe and FeSn, at 1.7 and 2.6 times the measured."}, "notes": ["BoltzTraP2 interpolated the bands from 175 irreducible k-points. The sums over the Fermi surface are at 300 K, without spin–orbit coupling. The plasma frequency is Drude's, unscreened. All electrons are taken to have one mean free path λ, which isn't calculated. Correlations that make electrons heavier are left out."], "values": {"plasma_frequency_eV": 2.87, "rms_fermi_velocity_1e5_m_per_s": 3.16, "resistivity_times_mean_free_path_1e-16_ohm_m2": 21.2, "lowest_plasma_frequency_eV": 2.75, "highest_plasma_frequency_eV": 3.1, "resistivity_times_mean_free_path_along_best_axis_1e-16_ohm_m2": 19.7, "resistivity_times_mean_free_path_along_worst_axis_1e-16_ohm_m2": 25.0}, "structure": {"cell": {"a": 4.028, "c": 7.091}, "sites": [["Sc", "1a", 0, 0, 0], ["Pd", "1c", 0.5, 0.5, 0], ["Pd", "4i", 0, 0.5, 0.2745], ["Se", "1d", 0.5, 0.5, 0.5]], "relaxed_in": "r²SCAN", "starting_structure": "a calculated one from the Open Quantum Materials Database"}, "ground_state": {"method": "r²SCAN", "program": "dft", "energy_above_hull_meV_per_atom": 30, "magnetic_order": "none"}, "notes_on_the_results": {"notes": ["The plasma frequency is 2.75 eV in the ab plane and 3.10 along c, with a root mean square of 2.87. On their own k-mesh, these sums have 0.52 states per eV and atom at the Fermi level.", "The resistivity times λ is 19.7 × 10⁻¹⁶ Ω m² in the ab plane and 25.0 along c, with a harmonic mean of 21.2."]}, "run_times": {"this_property": ["r²SCAN single point with band energies, 2 runs (7 atoms, 384 k-points): 17 s (bands at 175 k-points) and 18 s (bands at 75 k-points) on 4 vCPUs (AMD EPYC).", "r²SCAN single point with band energies (7 atoms, 384 k-points, bands at 320 k-points): 10 s on 16 vCPUs (AMD EPYC).", "BoltzTraP2, band interpolation and Boltzmann transport, 2 runs (7 atoms, 4 bands): 5 s (75 irreducible k-points) and 5 s (175 irreducible k-points) on 4 vCPUs (AMD EPYC).", "Together these used 5.7 vCPU-minutes."]}}